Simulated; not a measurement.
{"formula": "NbV3(PO4)6", "space_group": "P1", "property": "electric field gradients and quadrupole couplings", "method": {"name": "r²SCAN+U (U = 1 eV on V)", "program": "dft", "known_error": "In our tests on 74 crystals, none a known magnet or with a U, 83 quadrupole couplings lay typically 10% from the measured ones, but small ones can be far off, and in four salts with nearly degenerate d orbitals Fe's Mössbauer splittings were mostly 1.6 to 3 times too large."}, "notes": ["The gradients are for atoms at rest. Vzz is the tensor's principal value of largest size. A coupling is the size of eQVzz/h, for the isotope's tabulated quadrupole moment Q (Stone, IAEA, INDC(NDS)-0833, 2021). A site's number counts its element's sites in the structure's order.", "The gradients are those of the magnetic state, whose order, uneven filling of the orbitals or slight distortion can give a site a gradient or an asymmetry that the structure's symmetry forbids. Where it makes a site's atoms differ, the largest is given. An NQR line leaves out the hyperfine field of that order, which would split it.", "The remaining notes are on the crystal's structure and ground state.", "r²SCAN+U can choose the wrong magnetic order, or give one to a crystal that really has none.", "A U can give moments to a compound with one d electron that really has none, as it does the metal SrVO₃, and VO₂, whose ions really pair.", "With a U, an order of the d orbitals can distort a crystal far more than it really does."], "caution": "Some of these results are doubtful; see the notes after them.", "values": {"sites": {"Nb": {"Vzz_1e21_V_per_m2": 2.93, "asymmetry": 0.24, "Vzz_axis": "at 70° to its shortest bond (to O)", "isotope": "93Nb", "quadrupole_coupling_size_MHz": 22.7, "highest_NQR_line_MHz": 3.76}, "V1": {"Vzz_1e21_V_per_m2": 7.51, "asymmetry": 0.12, "isotope": "51V", "quadrupole_coupling_size_MHz": 9.44, "highest_NQR_line_MHz": 2.02}, "V2": {"Vzz_1e21_V_per_m2": 1.04, "asymmetry": 0.14, "isotope": "51V", "quadrupole_coupling_size_MHz": 1.31, "highest_NQR_line_MHz": 0.28}, "V3": {"Vzz_1e21_V_per_m2": 7.79, "asymmetry": 0.36, "isotope": "51V", "quadrupole_coupling_size_MHz": 9.8, "highest_NQR_line_MHz": 2.07}, "P1": {"Vzz_1e21_V_per_m2": -2.11, "asymmetry": 0.34}, "P2": {"Vzz_1e21_V_per_m2": -2.06, "asymmetry": 0.2}, "P3": {"Vzz_1e21_V_per_m2": -1.78, "asymmetry": 0.89}, "P4": {"Vzz_1e21_V_per_m2": -1.62, "asymmetry": 0.49}, "P5": {"Vzz_1e21_V_per_m2": -2.42, "asymmetry": 0.45}, "P6": {"Vzz_1e21_V_per_m2": -2.8, "asymmetry": 0.43}, "O1": {"Vzz_1e21_V_per_m2": 10.1, "asymmetry": 0.11, "isotope": "17O", "quadrupole_coupling_size_MHz": 6.23, "highest_NQR_line_MHz": 1.86}, "O2": {"Vzz_1e21_V_per_m2": 10.2, "asymmetry": 0.24, "isotope": "17O", "quadrupole_coupling_size_MHz": 6.33, "highest_NQR_line_MHz": 1.88}, "O3": {"Vzz_1e21_V_per_m2": 9.11, "asymmetry": 0.15, "isotope": "17O", "quadrupole_coupling_size_MHz": 5.64, "highest_NQR_line_MHz": 1.68}, "O4": {"Vzz_1e21_V_per_m2": 9.99, "asymmetry": 0.08, "isotope": "17O", "quadrupole_coupling_size_MHz": 6.18, "highest_NQR_line_MHz": 1.85}, "O5": {"Vzz_1e21_V_per_m2": 9.45, "asymmetry": 0.14, "isotope": "17O", "quadrupole_coupling_size_MHz": 5.85, "highest_NQR_line_MHz": 1.75}, "O6": {"Vzz_1e21_V_per_m2": 9.72, "asymmetry": 0.11, "isotope": "17O", "quadrupole_coupling_size_MHz": 6.02, "highest_NQR_line_MHz": 1.8}, "O7": {"Vzz_1e21_V_per_m2": 9.23, "asymmetry": 0.04, "isotope": "17O", "quadrupole_coupling_size_MHz": 5.72, "highest_NQR_line_MHz": 1.71}, "O8": {"Vzz_1e21_V_per_m2": 10.4, "asymmetry": 0.1, "isotope": "17O", "quadrupole_coupling_size_MHz": 6.45, "highest_NQR_line_MHz": 1.93}, "O9": {"Vzz_1e21_V_per_m2": 9.69, "asymmetry": 0.14, "isotope": "17O", "quadrupole_coupling_size_MHz": 6.0, "highest_NQR_line_MHz": 1.79}, "O10": {"Vzz_1e21_V_per_m2": 10.1, "asymmetry": 0.17, "isotope": "17O", "quadrupole_coupling_size_MHz": 6.28, "highest_NQR_line_MHz": 1.87}, "O11": {"Vzz_1e21_V_per_m2": 10.4, "asymmetry": 0.1, "isotope": "17O", "quadrupole_coupling_size_MHz": 6.41, "highest_NQR_line_MHz": 1.92}, "O12": {"Vzz_1e21_V_per_m2": 9.73, "asymmetry": 0.03, "isotope": "17O", "quadrupole_coupling_size_MHz": 6.02, "highest_NQR_line_MHz": 1.81}, "O13": {"Vzz_1e21_V_per_m2": 9.86, "asymmetry": 0.04, "isotope": "17O", "quadrupole_coupling_size_MHz": 6.1, "highest_NQR_line_MHz": 1.83}, "O14": {"Vzz_1e21_V_per_m2": 9.87, "asymmetry": 0.09, "isotope": "17O", "quadrupole_coupling_size_MHz": 6.11, "highest_NQR_line_MHz": 1.83}, "O15": {"Vzz_1e21_V_per_m2": 9.49, "asymmetry": 0.11, "isotope": "17O", "quadrupole_coupling_size_MHz": 5.88, "highest_NQR_line_MHz": 1.76}, "O16": {"Vzz_1e21_V_per_m2": 10.3, "asymmetry": 0.13, "isotope": "17O", "quadrupole_coupling_size_MHz": 6.39, "highest_NQR_line_MHz": 1.91}, "O17": {"Vzz_1e21_V_per_m2": 10.2, "asymmetry": 0.08, "isotope": "17O", "quadrupole_coupling_size_MHz": 6.29, "highest_NQR_line_MHz": 1.88}, "O18": {"Vzz_1e21_V_per_m2": 9.32, "asymmetry": 0.12, "isotope": "17O", "quadrupole_coupling_size_MHz": 5.77, "highest_NQR_line_MHz": 1.73}, "O19": {"Vzz_1e21_V_per_m2": 9.91, "asymmetry": 0.07, "isotope": "17O", "quadrupole_coupling_size_MHz": 6.14, "highest_NQR_line_MHz": 1.84}, "O20": {"Vzz_1e21_V_per_m2": 9.54, "asymmetry": 0.12, "isotope": "17O", "quadrupole_coupling_size_MHz": 5.9, "highest_NQR_line_MHz": 1.77}, "O21": {"Vzz_1e21_V_per_m2": 9.09, "asymmetry": 0.1, "isotope": "17O", "quadrupole_coupling_size_MHz": 5.62, "highest_NQR_line_MHz": 1.68}, "O22": {"Vzz_1e21_V_per_m2": 9.98, "asymmetry": 0.11, "isotope": "17O", "quadrupole_coupling_size_MHz": 6.18, "highest_NQR_line_MHz": 1.85}, "O23": {"Vzz_1e21_V_per_m2": 9.56, "asymmetry": 0.12, "isotope": "17O", "quadrupole_coupling_size_MHz": 5.92, "highest_NQR_line_MHz": 1.77}, "O24": {"Vzz_1e21_V_per_m2": 9.84, "asymmetry": 0.31, "isotope": "17O", "quadrupole_coupling_size_MHz": 6.09, "highest_NQR_line_MHz": 1.8}}}, "structure": {"cell": {"a": 8.431, "b": 8.467, "c": 8.698, "alpha": 118.77, "beta": 90.26, "gamma": 119.86}, "sites": [["Nb", "1a", 0, 0, 0], ["V", "1a", 0.2871, 0.5741, 0.8497], ["V", "1a", 0.5023, 0.0022, 0.504], ["V", "1a", 0.7819, 0.5666, 0.3439], ["P", "1a", 0.1068, 0.7711, 0.1716], ["P", "1a", 0.1768, 0.781, 0.6687], ["P", "1a", 0.4021, 0.5152, 0.1784], ["P", "1a", 0.6079, 0.4958, 0.6716], ["P", "1a", 0.6605, 0.0643, 0.1696], ["P", "1a", 0.8912, 0.0624, 0.6614], ["O", "1a", 0.0106, 0.6659, 0.4996], ["O", "1a", 0.08, 0.2655, 0.7061], ["O", "1a", 0.1037, 0.9426, 0.1526], ["O", "1a", 0.1394, 0.6296, 0.0002], ["O", "1a", 0.1577, 0.9382, 0.8425], ["O", "1a", 0.1769, 0.6101, 0.6837], ["O", "1a", 0.2063, 0.3116, 0.1403], ["O", "1a", 0.2712, 0.8998, 0.3478], ["O", "1a", 0.3688, 0.9276, 0.6501], ["O", "1a", 0.4001, 0.5419, 0.0197], ["O", "1a", 0.4396, 0.7124, 0.3612], ["O", "1a", 0.4425, 0.5223, 0.7123], ["O", "1a", 0.4846, 0.8854, 0.9974], ["O", "1a", 0.5521, 0.2769, 0.6412], ["O", "1a", 0.5562, 0.474, 0.198], ["O", "1a", 0.6251, 0.0598, 0.341], ["O", "1a", 0.6387, 0.4961, 0.5018], ["O", "1a", 0.7254, 0.0932, 0.6458], ["O", "1a", 0.7275, 0.2827, 0.2019], ["O", "1a", 0.7914, 0.6783, 0.8405], ["O", "1a", 0.8294, 0.0369, 0.1398], ["O", "1a", 0.8486, 0.8641, 0.4802], ["O", "1a", 0.8898, 0.0292, 0.8216], ["O", "1a", 0.9148, 0.6223, 0.1797]], "relaxed_in": "r²SCAN+U (U = 1 eV on V)", "starting_structure": "a calculated one from the Materials Project"}, "ground_state": {"method": "r²SCAN+U", "program": "dft", "energy_above_hull_meV_per_atom": 14, "magnetic_order": "ferromagnetic", "kind_of_order_is_decided_in_this_method": false}, "notes_on_the_results": {"notes": ["By Löwdin's projections, Nb's d orbitals hold 2.88 electrons, and dxy + dx²−y² − (dxz + dyz)/2 − dz² is +0.02, with z along the axis of Vzz. These counts move charge from anions to cations, so they compare only between sites with like neighbours, and to about 0.03 electron. A positive imbalance makes Vzz more positive, but uneven p orbitals, which aren't counted, often outweigh it.", "Where the asymmetry is near 1, Vzz's sign and axis say little.", "The remaining notes are on the crystal's structure and ground state.", "The crystal's relaxation began in space group R3 with 34 atoms in the primitive cell, and didn't keep that symmetry.", "The magnetic order is undecided, since the lowest states are too close to rank with confidence.", "The gap depends on the order: in r²SCAN+U and on the same k-points, another state, with opposed spins and no net moment, has a gap that is 0.06 eV wider.", "The electrons with a U may settle in several states, and this is the lowest that a search found in this cell."]}, "run_times": {"this_property": ["r²SCAN+U single point with electric field gradients (68 atoms, 64 k-points, spin-polarised): 12 min on 16 vCPUs (AMD EPYC).", "r²SCAN+U single point (68 atoms, 64 k-points, spin-polarised): 17 min on 16 vCPUs (AMD EPYC).", "Together these used 7.8 vCPU-hours."]}}